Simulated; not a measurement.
{"formula": "TiNi3", "space_group": "P6_3/mmc", "property": "the elastic constants, and the bulk, shear and Young's moduli", "method": {"name": "small strains, starting from the crystal as relaxed in rev-vdW-DF2", "program": "VASP 6.6.1", "run_in": "rev-vdW-DF2", "as_run": ["VASP strained the relaxed crystal, in rev-vdW-DF2."], "in_general": "The cell is strained slightly along each independent direction, its atoms are relaxed, and the elastic constants are read from the stresses, in the ground state's own method and magnetic order. The moduli are Hill's means for a dense polycrystal at 0 K. They say how a perfect crystal gives at first, and nothing of when it yields or breaks. Our DFT code, VASP or ABINIT gives the forces and stresses, and our own scripts fit the constants to them. Outside our DFT code they also relax the atoms, and they correct VASP's stress for its cutoff."}, "notes": ["VASP strained the relaxed crystal, in rev-vdW-DF2."], "values": {"bulk_modulus_in_GPa": 202, "shear_modulus_in_GPa": 102, "Young's_modulus_in_GPa": 261}, "structure": {"cell": {"a": 5.072, "c": 8.277}, "sites": [["Ti", "2a", 0, 0, 0], ["Ti", "2c", "1/3", "2/3", 0.25], ["Ni", "6g", 0.5, 0, 0], ["Ni", "6h", 0.8283, 0.6566, 0.25]], "relaxed_in": "rev-vdW-DF2", "starting_structure": "a measured one from the Crystallography Open Database"}, "notes_on_the_results": {"notes": ["Elastic constants in GPa (atoms relaxed under strains of about 2%, x along a and y in the plane of a and b): C₁₁ = 349, C₁₂ = 138, C₁₃ = 117, C₃₃ = 375, C₄₄ = 87.2.", "A polycrystal, by Hill's mean: bulk modulus 202 GPa, shear modulus 102 GPa, Young's modulus 261 GPa, Poisson's ratio 0.28."]}, "run_times": {"this_calculation": ["The learned potential PET-OMat, finite-difference Hessian to precondition DFT's relaxation, 4 runs (16 atoms): 9 to 10 s each on 4 vCPUs (Intel Xeon), summing to 37 s.", "VASP, rev-vdW-DF2 relaxation in a fixed cell for the elastic constants, 4 runs (16 atoms, 1,008 k-points): from 15 min (2 steps) to 62 min (3 steps) on 32 vCPUs, summing to 2.4 h.", "Together these used 76 vCPU-hours."]}}